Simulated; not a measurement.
{"formula": "K3TaS4", "space_group": "Pnma", "property": "band gap under pressure", "method": {"name": "r²SCAN+rVV10, from cells of slightly less and more volume with the shape and atoms relaxed, at 0 K", "program": "dft", "known_error": "In our tests of r²SCAN on nine mostly stiff crystals without moments, the gap's dE/d ln V was on average 1.0 eV from the measured one and its dE/dP 7 meV per GPa, though a soft crystal's error per GPa can be many times that."}, "notes": ["The slopes leave out spin–orbit coupling, which can change them.", "The remaining notes are on the crystal's structure and ground state.", "The gap in r²SCAN+rVV10 is typically 20 to 30% too narrow, by our tests."], "caution": "Some of these results are doubtful; see the notes after them.", "structure": {"cell": {"a": 9.238, "b": 10.625, "c": 9.344}, "sites": [["K", "4c", 0.1347, 0.25, 0.0825], ["K", "8d", 0.0563, 0.5441, 0.2885], ["Ta", "4c", 0.2135, 0.25, 0.5139], ["S", "4c", 0.1917, 0.25, 0.7557], ["S", "4c", 0.4882, 0.25, 0.085], ["S", "8d", 0.1665, 0.5732, 0.9475]], "relaxed_in": "r²SCAN+rVV10", "starting_structure": "a measured one from the Crystallography Open Database"}, "values": {"gap_slope_with_pressure_meV_per_GPa": -16.7, "gap_slope_with_log_volume_eV": 0.36, "least_direct_gap_slope_with_log_volume_eV": 0.36, "hydrostatic_bulk_modulus_GPa": 21.3}, "ground_state": {"method": "r²SCAN+rVV10", "program": "dft", "energy_above_hull_meV_per_atom": 0, "band_gap_eV": 3.09, "band_gap_with_spin_orbit_eV": 3.06, "magnetic_order": "none"}, "notes_on_the_results": {"notes": ["With 2% less and more volume (steps of 0.02 in ln V), and the shape and atoms relaxed, the pressure changes by +0.45 and −0.40 GPa, which is a bulk modulus of 21.3 GPa. Each 1% of volume changes a by 0.24%, b by 0.39% and c by 0.37%.", "The r²SCAN+rVV10 gap changes by −7 meV when squeezed and by +7 meV when stretched, so dE/d ln V is 0.36 eV and dE/dP is −16.7 meV per GPa.", "The gap stays direct, so the least direct gap has nearly the same slope.", "A slope of under 1 eV in the volume is within the method's error, so even its sign is unsure."]}, "run_times": {"this_property": ["r²SCAN+rVV10 relaxation in a fixed cell, 6 runs (32 atoms, 54 k-points): from 19 s (3 steps) to 41 s (4 steps) on 16 vCPUs (AMD EPYC), summing to 3.0 min.", "r²SCAN+rVV10 single point with band energies, 3 runs (32 atoms, 3×3×3 k-mesh): from 14 s (bands at 20 k-points) to 18 s (bands at 19 k-points) on 16 vCPUs (AMD EPYC), summing to 48 s.", "Together these used 61 vCPU-minutes."]}}